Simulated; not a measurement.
{"formula": "KEuPSe4", "space_group": "P2_1/m", "property": "relaxed structure and ground state", "method": {"name": "r²SCANh", "program": "our DFT code", "in_general": "The crystal is relaxed with density functional theory in our DFT code, a plane-wave PAW code, using r²SCANh, a hybrid of r²SCAN with a tenth of exact exchange, with spin. DFT starts from a learned potential's guess (PET-MAD or PET-OMat) where that lies near the starting structure, and from the starting structure too where the guess goes far. A few collinear magnetic orders are tried wherever a moment survives, and the relaxation keeps the starting symmetry unless such an order lowers it. All this is at 0 K, for perfectly ordered crystals, without zero-point energy, spin–orbit coupling, a Hubbard U or long-range dispersion forces. Here r²SCAN relaxes each crystal first and searches its magnetic orders. r²SCANh then relaxes it again on a coarser k-mesh, and its energy is corrected to the usual mesh by the change that r²SCAN shows between the two. That leaves an error of about 2 meV per atom in an insulator, and up to 20 in a metal. Where both functionals give a crystal no moments and a gap of over 0.15 eV, and r²SCAN shows that the coarser mesh displaces its structure, that is corrected in the same way.", "caveats": ["With divalent europium a hybrid's gap can depend on the code. In HSE06, on the same structures of 18 such crystals, VASP's gap was 6 to about 75% narrower than that of our DFT code, with a median of 13%. The difference was mostly about 0.2 eV, so it matters most in narrow gaps. Our DFT code is probably nearer to HSE06's own result, since its all-electron and PAW gaps agreed within 3% in three such crystals, though no independent code has confirmed that."]}, "notes": ["Eu's 4f electrons are in the valence. Functionals often place such levels poorly, and we haven't tested r²SCANh on them."], "caution": "Some of these results are doubtful; see the notes after them.", "structure": {"cell": {"a": 6.905, "b": 7.051, "c": 9.03, "beta": 107.25}, "sites": [["K", "2e", 0.2372, 0.25, 0.4342], ["Eu", "2e", 0.2697, 0.25, 0.9514], ["P", "2e", 0.7055, 0.25, 0.8088], ["Se", "2e", 0.8773, 0.25, 0.0568], ["Se", "2e", 0.9004, 0.25, 0.6566], ["Se", "4f", 0.5014, 0.4972, 0.7628]], "relaxed_in": "r²SCANh", "starting_structure": "a measured one from the Crystallography Open Database", "before_relaxation": {"space_group": "P2_1/m", "cell": {"a": 6.847, "b": 6.952, "c": 9.044, "beta": 107.68}, "sites": [["K", "2e", 0.2265, 0.25, 0.4305], ["Eu", "2e", 0.2713, 0.25, 0.9525], ["P", "2e", 0.6985, 0.25, 0.8037], ["Se", "2e", 0.8702, 0.25, 0.0529], ["Se", "2e", 0.9007, 0.25, 0.655], ["Se", "4f", 0.4951, 0.5018, 0.7558]]}}, "values": {"volume_Å3_per_atom": 29.99, "density_g_per_cm3": 4.26, "formation_energy_eV_per_atom": -1.191, "band_gap_eV": 1.12, "magnetic_order": "ferromagnetic", "net_spin_moment_μB_per_formula_unit": 7.0, "largest_atomic_spin_moment_μB": 6.92}, "measured": ["Measured at 173 K: a = 6.847 Å, b = 6.952 Å, c = 9.044 Å and β = 107.68° (Aitken et al., Inorganic Chemistry, 2000; COD 4320829). The relaxed volume is 2.4% larger. In the measured cell, the relaxed fractional coordinates put every atom within 0.08 Å of its measured place."], "notes_on_the_results": {"notes": ["Relaxed KEuPSe₄: space group P2_1/m, 14 atoms in the primitive cell, 29.99 Å³ per atom, 4.26 g/cm³", "Neighbours: K has 8 Se at 3.39 to 3.68 Å. Eu has 8 Se (6 at 3.09 to 3.18 and 2 at 3.66 Å) [1 more Se at 4.02 Å]. P has 4 Se (1 at 2.19 and 3 at 2.20 Å). Se1 has 1 P at 2.20 Å, 3 Eu (1 at 3.13 and 2 at 3.66 Å) and 1 K at 3.57 Å. Se2 has 1 P at 2.19 Å, 1 Eu at 3.09 Å and 3 K (1 at 3.49 and 2 at 3.68 Å). Se3 has 1 P at 2.20 Å, 2 Eu at 3.15 and 3.18 Å and 2 K at 3.39 and 3.46 Å. The shortest Eu–P distance is 3.61 Å and K–P 3.93 Å.", "DFT ends in this structure both from the starting structure and from a learned potential's guess. Those two relaxations were in r²SCAN, from whose result r²SCANh went on.", "Formation energy: −1.191 eV per atom, from bcc K (space group Im-3m), distorted bcc Eu (space group Cmme, antiferromagnetic in the lowest state that our search found in r²SCANh), black P (space group Cmce; measured enthalpies usually start from red P or else from white P, which lies higher) and trigonal Se (space group P3_121).", "Magnetism: undecided, since r²SCANh can't rank its best parallel and opposed orders. The results here are for the one that is ferromagnetic, with a net moment of 7.00 μB per formula unit (μ₀M = 0.389 T). The pairs that Se bridges at over 140° are Eu–Se–Eu at 6.91 Å (150°) and 7.05 Å (148°). The moments within atomic spheres, whose radii are about 0.4 of each atom's shortest bond and so grow with it, are Eu 6.92 μB. r²SCAN searched the magnetic orders from ten collinear starts, and its best with opposed spins was then relaxed in r²SCANh too. In r²SCANh that lies within 0.1 meV per Eu of parallel spins, which is too little to rank them. r²SCAN favours opposed spins, so an order that wasn't run in r²SCANh may lie lower than either. So that difference isn't given as the energy between orders. In r²SCAN itself, the best order with opposed spins lies 0.1 meV per Eu below parallel spins.", "r²SCAN had relaxed the crystal to 29.63 Å³ per atom.", "Band gap (r²SCANh): 1.12 eV on the run's own k-mesh. The search for edges between its points didn't find this state of the orbitals again, so the gap may be smaller."], "on_the_method": {"caveats": ["The search for edges between its points didn't find this state of the orbitals again, so the gap may be smaller."]}}, "run_times": {"this_calculation": ["Our DFT code, r²SCAN single point, 10 runs (spin-polarised): from 14 s (14 atoms, 36 k-points, light settings) to 30 s (28 atoms, 4 k-points) on 4 vCPUs (AMD EPYC), summing to 3.0 min.", "Our DFT code, r²SCAN single point, 15 runs (spin-polarised): from 8 s (28 atoms, 15 k-points, light settings) to 37 s (14 atoms, 128 k-points) on 16 vCPUs, summing to 5.0 min.", "Our DFT code, r²SCAN relaxation, 2 runs (14 atoms, spin-polarised): 17 s (24 k-points, 5 steps) and 25 s (54 k-points, 6 steps) on 16 vCPUs (AMD EPYC).", "Our DFT code, r²SCANh single point, 2 runs (14 atoms, spin-polarised): 35 s (3×3×3 k-mesh) and 52 s (8 k-points) on 16 vCPUs (AMD EPYC).", "Our DFT code, r²SCANh single point (28 atoms, 4 k-points, spin-polarised): 2.9 min on 32 vCPUs (Intel Xeon).", "Our DFT code, PBEsol+U single point, 2 runs (spin-polarised): 8 s (14 atoms, 8 k-points) and 14 s (28 atoms, 9 k-points) on 4 vCPUs (AMD EPYC).", "Our DFT code, r²SCANh single point (14 atoms, 8 k-points, spin-polarised): 4.4 min on 16 vCPUs (Intel Xeon).", "Our DFT code, r²SCANh single point (28 atoms, 4 k-points, spin-polarised): 6.3 min on 32 vCPUs (Intel Xeon).", "Our DFT code, r²SCANh relaxation (14 atoms, 8 k-points, spin-polarised, 5 steps): 1.8 min on 16 vCPUs (AMD EPYC).", "Our DFT code, r²SCANh relaxation (28 atoms, 4 k-points, spin-polarised, 5 steps): 52 s on 32 vCPUs (AMD EPYC).", "Our DFT code, r²SCAN single point with band energies, 2 runs (14 atoms, 96 k-points, spin-polarised): 44 s (bands at 125 k-points) and 60 s (bands at 17 k-points) on 16 vCPUs.", "Our DFT code, r²SCANh single point with band energies (14 atoms, 3×3×3 k-mesh, bands at 3 k-points, spin-polarised): 68 s on 16 vCPUs (AMD EPYC).", "Together these used 9.9 vCPU-hours."]}}